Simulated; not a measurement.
{"material": "amorphous SiO₂/largely crystalline HfO₂ with an oxide layer of 50% Tb and 50% Zr", "family": "dipole layers between amorphous silica and largely crystalline hafnia", "design": {"dopant": "Zr", "codopant": "Tb", "share": 50}, "added_cations_1e14_per_cm2": {"Tb": 3.63, "Zr": 3.63}, "method": "Learned potentials made this structure. NEP89 quenched the two films, and PET-MAD relaxed them, and then, with every mass set to 25 u, melted the middle of the stack at 5000 K, held it at 3200 K for 4.5 ps, cooled it to 1400 K in 9 ps and then to 100 K, and relaxed it. r²SCAN in our DFT code at 500 eV (PAW, Γ point, dipole correction) then relaxed it for up to 12 steps, towards 0.12 eV/Å. Atoms tagged 0 stayed where the potentials put them, and those tagged 2 moved as one body. The undoped stacks' and crystalline oxides' values were calculated beforehand in our DFT code, with the same PAW files. A threshold shift is the vacuum step of a blank, which is the same stack with a layer of HfO₂, less this stack's. The learned potential is poor for open 4f shells, so it melted Y in place of Tb, and only the DFT relaxation tells the two apart. There Tb is trivalent, with its 4f electrons held in the core, so their levels are left out of the gap.", "check_against_measurements": "This method missed its check: for six elements, differences between mean shifts were 0.32 V off, where 0.25 was allowed and predicting no change gives 0.44. That supports a large change's direction, and not its size. The other quantities are unchecked. No measured shift was compared for Tb. No measured shift was compared for Zr.", "limits": "There is no silicon channel, gate metal or fixed charge, and the layer was put at the interface by hand. The potentials have no explicit long-range electrostatics. PET-MAD's energies favour large dipoles more than r²SCAN's do, so it probably exaggerates differences between layers. The slab's free faces can set its gap. The melt's height is fixed by an assumed volume for each oxide, which the added thickness mostly repeats.", "note": "This is one small glass. Its step scatters from glass to glass by 0.6 to 1.2 V, depending on the layer, so only the mean of many is a prediction. A state's shares are as our DFT code divides it among the atoms, and another division would give other shares.", "caution": "Some of these results are doubtful; see the notes after them.", "zero_of_the_shifts": "The blank only adds HfO₂ to HfO₂, which should shift nothing, yet its vacuum step lies 0.26 ± 0.05 V from that of the stack with no layer, for an unknown cause. So the zero of these shifts is unsure by about that much, and those from the blank were mostly more negative than the measured ones.", "threshold_shift_of_all_cells_V": {"mean": -0.348, "standard_error": 0.06, "cells": 125, "mean_from_the_stack_with_no_layer": -0.085}, "r2SCAN": {"vacuum_step_hafnia_less_silica_eV": -0.323, "slab_gap_eV": 3.562, "highest_filled_state_shares": {"O": 0.96, "Si": 0.0, "Hf": 0.04, "Tb": 0.0, "Zr": 0.0}, "lowest_empty_state_shares": {"O": 0.36, "Si": 0.01, "Hf": 0.07, "Tb": 0.04, "Zr": 0.52}, "threshold_shift_V": -0.653, "largest_force_left_eV_per_angstrom": 0.063, "dopants": {"Tb": {"effective_coordination_number": 4.97, "oxygen_bond_angstrom": 2.295, "share_of_its_oxygens_on_Si": 0.52, "share_of_its_oxygens_on_Hf": 0.48}, "Zr": {"effective_coordination_number": 5.2, "oxygen_bond_angstrom": 2.082, "share_of_its_oxygens_on_Si": 0.25, "share_of_its_oxygens_on_Hf": 0.8}}, "Si_O_Si_bridges": 42, "oxygens_on_one_Si": 12, "O_O_bonds": 0}, "structure_from_the_learned_potentials": {"cell_angstrom": [10.5, 10.5, 29.0], "elements": "O O O O O O Si O Si Si Si O O O O O Si Si Si O O O O O O Si Si Si O O O Si O O O O Si O O O O Si O O O O Si Si O O Si Si O O Si O O O O O Si Si Si Si O O O Si O O O Si O O Hf O O Hf O Hf O O O Hf O Hf O O O O Hf O Hf Hf Hf Hf O O O O O O Hf O O O Hf O Hf O O O O Hf O O Hf Hf O O O Hf O O Hf O Hf O O O Hf Hf O O O Hf Hf O O O O Hf O O Tb O O Zr Tb O Zr Zr O Tb O O O O O Zr O O O Tb O O", "tags": "1011100110110100010100100110001000010111100100001000111100111110010101012111221222212211122121112112112221111211222212122112211221112212211122211111111111111111111111", "positions_angstrom": [[7.634, 2.444, 9.838], [5.072, 6.774, 6.356], [5.186, 6.546, 9.975], [7.55, 7.579, 13.206], [1.083, 8.674, 12.002], [7.881, 7.636, 6.019], [1.552, 8.604, 6.362], [5.512, 9.071, 10.337], [4.478, 5.163, 9.521], [4.148, 9.952, 6.194], [9.575, 10.248, 10.816], [1.87, 6.283, 12.379], [2.979, 3.093, 6.263], [6.28, 0.325, 13.611], [3.766, 5.393, 8.086], [9.77, 1.144, 8.451], [4.413, 2.364, 6.495], [4.012, 9.412, 10.829], [8.202, 1.289, 8.855], [5.722, 4.109, 9.465], [1.189, 4.68, 7.845], [5.832, 3.13, 6.187], [9.672, 9.879, 14.874], [2.469, 7.542, 7.226], [9.342, 5.638, 5.298], [1.674, 7.456, 11.129], [4.912, 9.933, 13.806], [9.357, 4.074, 5.744], [6.7, 7.83, 8.211], [0.802, 9.751, 7.225], [1.032, 6.665, 9.832], [0.252, 5.694, 8.706], [4.373, 0.968, 5.647], [9.897, 6.681, 7.706], [2.63, 5.498, 5.763], [7.58, 7.451, 10.523], [3.447, 0.871, 8.648], [7.686, 4.536, 11.324], [0.305, 9.854, 9.8], [5.755, 2.981, 11.915], [9.484, 6.356, 11.807], [7.42, 2.819, 6.467], [1.883, 1.278, 8.465], [3.421, 4.681, 10.611], [0.444, 3.66, 5.657], [4.423, 2.023, 8.083], [1.805, 4.212, 6.388], [0.62, 0.262, 8.464], [9.027, 9.132, 11.908], [3.784, 10.035, 7.786], [9.432, 7.019, 6.166], [6.34, 7.835, 6.633], [3.065, 8.134, 10.546], [9.706, 4.849, 9.599], [6.219, 7.735, 9.739], [2.408, 5.288, 14.588], [8.34, 2.939, 5.058], [7.462, 1.465, 7.4], [3.961, 9.694, 12.46], [3.62, 0.361, 10.186], [6.64, 3.467, 10.63], [8.438, 7.594, 11.854], [1.406, 6.483, 13.999], [3.541, 6.37, 6.811], [8.438, 3.956, 7.143], [8.21, 0.014, 9.915], [2.795, 9.296, 5.489], [9.265, 4.871, 11.146], [5.598, 9.187, 6.069], [10.161, 3.763, 11.89], [0.24, 7.899, 5.622], [0.167, 2.359, 12.522], [7.753, 3.07, 21.923], [5.286, 6.212, 16.454], [1.577, 7.769, 19.233], [5.341, 4.978, 19.757], [7.752, 10.072, 21.924], [3.914, 1.317, 22.42], [4.553, 2.925, 15.138], [1.249, 6.566, 23.516], [7.796, 1.319, 23.881], [10.281, 6.568, 22.122], [10.28, 3.068, 22.124], [7.299, 1.486, 17.517], [2.544, 4.816, 23.892], [1.249, 3.066, 23.516], [5.147, 8.835, 18.178], [5.234, 1.213, 17.183], [10.021, 1.218, 20.291], [7.796, 4.818, 23.879], [6.504, 3.065, 23.51], [1.469, 0.848, 15.573], [9.166, 4.817, 22.408], [6.842, 3.715, 19.99], [3.341, 1.458, 16.267], [4.887, 0.295, 18.935], [0.103, 1.316, 23.936], [1.737, 7.981, 14.566], [0.578, 5.973, 19.234], [5.357, 1.315, 23.941], [7.464, 4.897, 14.843], [6.265, 1.893, 19.425], [1.25, 10.065, 23.516], [0.102, 4.817, 23.938], [2.503, 6.57, 21.934], [3.157, 5.485, 17.794], [6.27, 6.565, 14.631], [8.598, 4.794, 20.189], [8.934, 6.53, 19.271], [10.279, 10.066, 22.125], [9.292, 0.883, 17.624], [1.455, 2.912, 19.175], [5.027, 10.066, 22.129], [6.503, 6.565, 23.509], [2.544, 1.32, 23.893], [5.356, 8.315, 23.941], [1.323, 4.37, 17.996], [9.166, 1.317, 22.408], [2.614, 3.3, 16.7], [2.501, 3.071, 21.933], [7.754, 6.57, 21.923], [4.805, 6.581, 18.618], [7.254, 10.241, 18.834], [2.544, 8.318, 23.89], [3.916, 8.316, 22.419], [9.915, 2.188, 13.946], [7.081, 8.642, 17.516], [5.356, 4.816, 23.941], [7.796, 8.318, 23.878], [10.414, 3.429, 16.673], [9.338, 10.09, 19.394], [1.728, 1.072, 19.833], [0.102, 8.315, 23.938], [5.027, 3.066, 22.129], [9.108, 8.556, 17.891], [6.503, 10.065, 23.51], [9.167, 8.316, 22.408], [7.168, 10.255, 16.18], [3.497, 7.619, 19.732], [2.94, 0.62, 18.098], [5.028, 6.565, 22.127], [3.914, 4.816, 22.42], [2.501, 10.072, 21.934], [7.699, 7.779, 15.712], [3.213, 4.154, 12.571], [7.928, 2.34, 15.715], [1.469, 7.798, 17.366], [8.616, 4.337, 16.413], [1.721, 9.912, 13.659], [3.768, 0.102, 14.73], [7.719, 9.471, 14.443], [10.092, 1.416, 15.789], [0.93, 9.742, 19.337], [10.259, 7.801, 16.095], [5.463, 8.515, 14.37], [3.719, 1.142, 20.348], [10.136, 1.026, 11.676], [10.446, 6.178, 14.591], [9.406, 8.218, 20.305], [3.848, 4.766, 15.864], [7.524, 3.586, 17.98], [4.974, 5.191, 13.905], [1.778, 2.406, 12.667], [6.421, 3.01, 14.007], [6.97, 6.921, 18.681], [9.324, 5.94, 17.325]]}, "structure_after_r2SCAN": {"cell_angstrom": [10.5, 10.5, 29.0], "elements": "O O O O O O Si O Si Si Si O O O O O Si Si Si O O O O O O Si Si Si O O O Si O O O O Si O O O O Si O O O O Si Si O O Si Si O O Si O O O O O Si Si Si Si O O O Si O O O Si O O Hf O O Hf O Hf O O O Hf O Hf O O O O Hf O Hf Hf Hf Hf O O O O O O Hf O O O Hf O Hf O O O O Hf O O Hf Hf O O O Hf O O Hf O Hf O O O Hf Hf O O O Hf Hf O O O O Hf O O Tb O O Zr Tb O Zr Zr O Tb O O O O O Zr O O O Tb O O", "tags": "1011100110110100010100100110001000010111100100001000111100111110010101012111221222212211122121112112112221111211222212122112211221112212211122211111111111111111111111", "positions_angstrom": [[7.648, 2.415, 9.847], [5.072, 6.774, 6.356], [5.186, 6.522, 9.999], [7.624, 7.421, 13.096], [1.093, 8.583, 11.943], [7.881, 7.636, 6.019], [1.552, 8.604, 6.362], [5.562, 9.034, 10.323], [4.52, 5.133, 9.494], [4.148, 9.952, 6.194], [9.557, 10.199, 10.757], [1.994, 6.211, 12.25], [2.979, 3.093, 6.263], [6.35, 0.151, 13.504], [3.766, 5.393, 8.086], [9.77, 1.144, 8.451], [4.413, 2.364, 6.495], [4.047, 9.371, 10.772], [8.202, 1.289, 8.855], [5.83, 4.155, 9.397], [1.189, 4.68, 7.845], [5.832, 3.13, 6.187], [9.786, 9.691, 14.747], [2.469, 7.542, 7.226], [9.342, 5.638, 5.298], [1.731, 7.402, 11.068], [4.997, 9.747, 13.729], [9.357, 4.074, 5.744], [6.7, 7.83, 8.211], [0.802, 9.751, 7.225], [1.061, 6.643, 9.777], [0.252, 5.694, 8.706], [4.373, 0.968, 5.647], [9.897, 6.681, 7.706], [2.63, 5.498, 5.763], [7.635, 7.344, 10.444], [3.447, 0.871, 8.648], [7.752, 4.433, 11.368], [0.305, 9.816, 9.763], [5.702, 2.941, 11.805], [9.572, 6.282, 11.734], [7.42, 2.819, 6.467], [1.883, 1.278, 8.465], [3.477, 4.541, 10.525], [0.444, 3.66, 5.657], [4.423, 2.023, 8.083], [1.805, 4.212, 6.388], [0.62, 0.262, 8.464], [9.038, 9.056, 11.828], [3.784, 10.035, 7.786], [9.432, 7.019, 6.166], [6.34, 7.835, 6.633], [3.073, 8.133, 10.428], [9.711, 4.807, 9.565], [6.244, 7.686, 9.737], [2.526, 5.092, 14.414], [8.34, 2.939, 5.058], [7.462, 1.465, 7.4], [4.006, 9.57, 12.402], [3.665, 0.344, 10.172], [6.663, 3.461, 10.597], [8.511, 7.496, 11.762], [1.534, 6.309, 13.864], [3.541, 6.37, 6.811], [8.438, 3.956, 7.143], [8.193, -0.033, 9.852], [2.795, 9.296, 5.489], [9.332, 4.781, 11.13], [5.598, 9.187, 6.069], [10.269, 3.688, 11.836], [0.24, 7.899, 5.622], [0.224, 2.253, 12.454], [7.82, 2.74, 21.723], [5.398, 6.025, 16.317], [1.607, 7.493, 19.18], [5.39, 4.694, 19.599], [7.819, 9.741, 21.724], [3.981, 0.986, 22.22], [4.626, 2.734, 14.955], [1.315, 6.236, 23.316], [7.863, 0.988, 23.68], [10.347, 6.238, 21.922], [10.346, 2.737, 21.924], [7.37, 1.22, 17.381], [2.61, 4.486, 23.692], [1.316, 2.736, 23.316], [5.213, 8.563, 18.025], [5.324, 0.966, 17.013], [10.088, 0.938, 20.11], [7.863, 4.488, 23.679], [6.57, 2.735, 23.31], [1.555, 0.703, 15.465], [9.233, 4.487, 22.208], [6.889, 3.431, 19.828], [3.438, 1.274, 16.151], [4.963, 0.012, 18.762], [0.169, 0.986, 23.736], [1.863, 7.783, 14.491], [0.649, 5.664, 19.098], [5.423, 0.985, 23.741], [7.552, 4.674, 14.716], [6.324, 1.614, 19.26], [1.316, 9.735, 23.316], [0.169, 4.487, 23.738], [2.569, 6.239, 21.734], [3.278, 5.261, 17.656], [6.369, 6.356, 14.511], [8.661, 4.481, 19.999], [9.004, 6.228, 19.122], [10.346, 9.736, 21.925], [9.369, 0.623, 17.485], [1.547, 2.644, 18.993], [5.094, 9.736, 21.928], [6.57, 6.235, 23.309], [2.61, 0.989, 23.693], [5.422, 7.985, 23.741], [1.408, 4.124, 17.855], [9.233, 0.986, 22.208], [2.72, 3.12, 16.546], [2.568, 2.74, 21.733], [7.82, 6.24, 21.723], [4.87, 6.349, 18.502], [7.316, 9.972, 18.676], [2.611, 7.988, 23.69], [3.982, 7.986, 22.219], [9.979, 2.079, 13.872], [7.152, 8.366, 17.371], [5.423, 4.486, 23.741], [7.862, 7.987, 23.678], [10.492, 3.192, 16.577], [9.418, 9.8, 19.246], [1.808, 0.803, 19.653], [0.168, 7.985, 23.738], [5.094, 2.736, 21.928], [9.154, 8.292, 17.751], [6.57, 9.735, 23.31], [9.234, 7.986, 22.208], [7.256, 10.007, 16.047], [3.56, 7.392, 19.63], [3.019, 0.382, 17.924], [5.094, 6.235, 21.927], [3.981, 4.486, 22.22], [2.568, 9.742, 21.734], [7.809, 7.56, 15.56], [3.388, 3.882, 12.482], [8.015, 2.09, 15.588], [1.517, 7.487, 17.312], [8.685, 4.08, 16.285], [1.793, 9.748, 13.644], [3.86, -0.112, 14.673], [7.821, 9.277, 14.312], [10.168, 1.206, 15.683], [1.004, 9.491, 19.143], [10.341, 7.56, 15.97], [5.556, 8.324, 14.25], [3.792, 0.828, 20.167], [10.075, 0.996, 11.582], [10.57, 5.977, 14.42], [9.599, 7.897, 20.119], [3.945, 4.586, 15.729], [7.566, 3.327, 17.823], [5.078, 5.009, 13.786], [1.834, 2.209, 12.552], [6.527, 2.8, 13.898], [7.042, 6.657, 18.554], [9.378, 5.694, 17.167]]}, "notes_on_the_results": {"known_limit": "Where our DFT code holds a lanthanide's 4f shell in the core, it uses pslibrary's PAW files with an added f projector. That projector was set by agreement with VASP, so a repeat in VASP isn't wholly independent. "}, "run_times": ["melt and quench of 2 cells with the learned potential PET-MAD, 64 runs (166 atoms): 2,493 to 5,575 s each on 4 vCPUs (AMD EPYC, Intel Xeon).", "r²SCAN relaxation in our DFT code, 127 runs (166 atoms): 112 to 939 s each on 16 vCPUs (AMD EPYC, Intel Xeon).", "HSE06 single point in our DFT code, 4 runs (166 atoms): 434 to 899 s each on 16 vCPUs (AMD EPYC, Intel Xeon)."]}